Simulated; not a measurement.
{"formula": "C34H28CaN2O8P2", "space_group": "C2", "property": "band gap", "method": {"name": "HSE06, without phonons or spin–orbit coupling, but for the values that name the coupling", "program": "dft", "known_error": "In our tests on 150 semiconductors to which it gave 1 to 4 eV, HSE06 missed the measured gap by 0.3 eV on average, and was up to about 1 eV too narrow in ionic ones."}, "notes": ["HSE06's band edges were sought on its k-mesh, at points where the ground state's bands lie at or near their edges, and where its own levels pointed to a narrower gap. So a place that symmetry doesn't fix is usually taken from those bands, and is only rough.", "Coordinates of k are in the reciprocal axes of the conventional cell."], "values": {"band_gap_eV": 3.66, "gap_type": "indirect", "valence_top_at": "zone-boundary point k = (1, 0, 0)", "conduction_bottom_at": "zone-boundary point k = (0.5, 0.5, −0.5)", "least_direct_gap_eV": 3.81, "least_direct_gap_at": "near k = (0.5, 0.4, −0.5)", "band_gap_with_spin_orbit_eV": 3.66}, "structure": {"cell": {"a": 23.78, "b": 5.708, "c": 12.047, "beta": 112.24}, "sites": [["Ca", "2a", 0, -0.0016, 0], ["C", "4c", 0.0003, 0.9482, 0.5612], ["C", "4c", 0.0218, 0.1382, 0.2828], ["C", "4c", 0.0225, 0.1404, 0.398], ["C", "4c", 0.0237, 0.7619, 0.6401], ["C", "4c", 0.0241, 0.7771, 0.7553], ["C", "4c", 0.144, 0.7388, 0.432], ["C", "4c", 0.1472, 0.2588, 0.9186], ["C", "4c", 0.1453, 0.7392, 0.3176], ["C", "4c", 0.1507, 0.2442, 0.8061], ["C", "4c", 0.1705, 0.4561, 0.9887], ["C", "4c", 0.1695, 0.9246, 0.5091], ["C", "4c", 0.1717, 0.9231, 0.279], ["C", "4c", 0.178, 0.4224, 0.7652], ["C", "4c", 0.1966, 0.1092, 0.4725], ["C", "4c", 0.1973, 0.1069, 0.3576], ["C", "4c", 0.1975, 0.636, 0.9491], ["C", "4c", 0.2016, 0.6174, 0.8373], ["P", "4c", 0.1023, 0.5119, 0.1072], ["O", "4c", 0.068, 0.2887, 0.0776], ["O", "4c", 0.0753, 0.728, 0.0386], ["O", "4c", 0.1198, 0.5461, 0.2483], ["O", "4c", 0.1689, 0.4745, 0.1026], ["N", "4c", 0.0015, 0.961, 0.7936], ["H", "4c", 0.0424, 0.2871, 0.457], ["H", "4c", 0.0413, 0.2811, 0.25], ["H", "4c", 0.0433, 0.6101, 0.6143], ["H", "4c", 0.0437, 0.6392, 0.8206], ["H", "4c", 0.127, 0.1195, 0.9523], ["H", "4c", 0.1233, 0.5915, 0.4589], ["H", "4c", 0.1325, 0.0905, 0.7512], ["H", "4c", 0.1685, 0.9235, 0.5984], ["H", "4c", 0.1719, 0.9242, 0.1893], ["H", "4c", 0.1817, 0.4082, 0.6784], ["H", "4c", 0.2155, 0.7865, 1.0064], ["H", "4c", 0.2176, 0.2529, 0.5326], ["H", "4c", 0.2178, 0.2514, 0.3282], ["H", "4c", 0.2239, 0.7557, 0.8074]], "relaxed_in": "r²SCAN+rVV10", "starting_structure": "a measured one from the Crystallography Open Database"}, "ground_state": {"method": "r²SCAN+rVV10", "program": "dft", "energy_above_hull_meV_per_atom": 202, "band_gap_eV": 2.85, "magnetic_order": "none"}, "notes_on_the_results": {"notes": ["Spin–orbit coupling doesn't change the gap in r²SCAN on this structure, and so is taken not to change HSE06's.", "The remaining notes are on the crystal's structure and ground state.", "Its volume ends 5% smaller than in the measured structure from which it began. The calculation leaves out thermal and zero-point expansion."]}, "run_times": {"this_property": ["HSE06 single point with band energies (75 atoms, 15 k-points, bands at 6 k-points): 70 s on 32 vCPUs (AMD EPYC).", "r²SCAN single point, 2 runs (75 atoms): 18 s (15 k-points) and 42 s (60 k-points) on 16 vCPUs (AMD EPYC).", "r²SCAN single point with band energies, 2 runs (75 atoms, 15 k-points): 43 s (bands at 36 k-points) and 53 s (bands at 45 k-points) on 16 vCPUs (AMD EPYC).", "r²SCAN+SOC single point with band energies (75 atoms, 15 k-points, with a search for the band edges over many further k-points): 3.2 min on 16 vCPUs (AMD EPYC).", "Together these used 2.2 vCPU-hours.", "Of these, the runs added for a study of the band edges with spin–orbit coupling (methods run: r²SCAN, r²SCAN+SOC) used 92 vCPU-minutes.", "A calculation may also rest on runs that weren't added for it."]}}